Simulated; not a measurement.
{"formula": "CuMgPdF6", "space_group": "P4_2nm", "property": "magnetic ordering temperature, exchange couplings and magnons", "method": {"name": "r²SCAN+U (U = 3 eV on Cu) fit to collinear orders' energies, with a classical Monte Carlo", "program": "The DFT code and UppASD 6.0.2", "known_error": "Our tests had too few crystals with such spins to give its error."}, "notes": ["These values belong to the calculated collinear order, which may well not be the real one, and another order would have others.", "The couplings are from the energies of collinear orders, with the relaxed crystal held. 21 runs were made, in cells of up to 36 atoms. The k-meshes have 24 to 75 points.", "The Curie–Weiss temperature is much rougher than an ordering temperature, and can have the wrong sign where couplings compete.", "With a U the couplings and magnons may still be too strong. Classical spins order too low, which can hide that in the temperature.", "The remaining notes are on the crystal's structure and ground state.", "r²SCAN+U can choose the wrong magnetic order, or give one to a crystal that really has none.", "Where Cu is beyond divalent, the gap and the moments can be false: r²SCAN with a U gave both to LaCuO₃, whose films are paramagnetic metals (Wang et al., arXiv:2504.07369, 2025)."], "caution": "Some of these results are doubtful; see the notes after them.", "structure": {"cell": {"a": 4.726, "c": 9.67}, "sites": [["Cu", "2a", 0, 0, 0], ["Mg", "2a", 0, 0, 0.3356], ["Pd", "2a", 0, 0, 0.669], ["F", "4c", 0.1838, 0.1838, 0.174], ["F", "4c", 0.2104, 0.2104, 0.4913], ["F", "4c", 0.2073, 0.2073, 0.8421]], "relaxed_in": "r²SCAN+U (U = 3 eV on Cu)", "starting_structure": "a calculated one from the Alexandria database"}, "values": {"neel_temperature_K": null}, "ground_state": {"method": "r²SCAN+U", "program": "dft", "energy_above_hull_meV_per_atom": 33, "magnetic_order": "antiferromagnetic", "kind_of_order_is_decided_in_this_method": false}, "notes_on_the_results": {"notes": ["Without a U, this fit gave KCuF₃ five times its measured temperature, so with spins on Cu none of the figures below is given as a value.", "They are fitted to E = −Σ J e·e over pairs of unit vectors, so a positive J favours parallel spins. There are 14 couplings, out to 7.4 Å, which take in those of longer bonds. Of the couplings, 3 are too small to tell from none, and taken as none. The fit has no separate term for 3 bonds within that reach, the shortest at 6.68 Å, so their couplings are either missing or taken in by others. The fit misses the energies by 0.01 meV per spin, where those energies span 14 meV per spin. The spins are Cu 1.0 and Pd 2.0 μB, by the orders' net moments.", "The chief couplings in meV, each with the first atom's number of such neighbours and how their spins lie: Cu–Pd +1.36 (1 at 3.20 Å, parallel), −5.47 (2 at 3.72 Å, opposed), −1.04 (2 at 3.72 Å, opposed), −0.20 (4 at 5.71 Å, parallel); Cu–Cu −0.02 (4 at 4.73 Å, parallel), +0.01 (8 at 5.88 Å, opposed), −0.21 (2 at 6.68 Å, parallel); Pd–Pd +0.10 (4 at 5.88 Å, opposed), +0.06 (4 at 5.88 Å, opposed), −3.15 (2 at 6.68 Å, parallel).", "All of one atom's couplings add up to: Cu +13.0, Pd +6.65 meV. In such a sum each counts as positive where it favours this order. In the model, parallel spins lie 13 meV per spin above this order, with the structure held.", "Cooled in UppASD, the model ends in a spiral or canted state, 0.10 meV per spin below this order. That gain is 1.9% of the cooled state's energy. In that state the Cu–Pd pairs at 3.72 Å that are opposed in this order have a mean cosine of −0.86, and the Pd–Pd pairs at 6.68 Å that are parallel in this order have a mean cosine of +0.40.", "In a classical Monte Carlo (UppASD) the cooled state orders at 5.6 K, against 39 K in mean field. That state isn't the collinear order that was calculated. The Curie–Weiss temperature is −57 K for these classical spins.", "With the same couplings, quantum spins that all had one S would have mean-field and Curie–Weiss temperatures (S + 1)/S times as large as these classical ones. But the model's moments differ in size, and if the real spins do too, no such factor holds.", "The remaining notes are on the crystal's structure and ground state.", "The magnetic order is undecided, since the lowest states are too close to rank with confidence.", "The crystal has moments on Pd, which has no U, and in our tests on such compounds the gap in r²SCAN+U was typically a third of HSE06's."]}, "run_times": {"this_property": ["r²SCAN+U single point, 14 runs (spin-polarised): from 27 s (18 atoms, 75 k-points) to 70 s (36 atoms, 32 k-points) on 4 vCPUs (AMD EPYC), summing to 11 min.", "r²SCAN+U single point, 7 runs (36 atoms, spin-polarised): from 18 s to 37 s (both of those: 24 k-points) on 16 vCPUs (AMD EPYC), summing to 2.7 min.", "UppASD, classical Heisenberg Monte Carlo temperature scan with the model's ground state (4 spins and 42 couplings per cell, supercells of some thousands of spins): 1.7 min on 16 vCPUs (AMD EPYC).", "Together these used 1.9 vCPU-hours."]}}